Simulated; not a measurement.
{"formula": "Rb2BeSnTe4", "space_group": "Fddd", "property": "Bader charges", "method": {"name": "r²SCAN+rVV10, with Bader's analysis of the density", "program": "our DFT code", "known_error": "In our tests on over 100 crystals, our DFT code's and VASP's mean charges of an element differed by 0.01 e in the median, and by about 0.3 e at most, in perchlorates, where our DFT code's match a calculation with all the electrons."}, "notes": ["A Bader charge is not an oxidation state: in a salt it's usually smaller, and in an alloy it also counts how the atoms share the space.", "Our own script averages the atoms' charges, and gives any maximum of the density on a bond between two like atoms of a non-metal or metalloid to those atoms.", "The values leave out spin–orbit coupling.", "The remaining notes are on the crystal's structure and ground state.", "The gap in r²SCAN+rVV10 is typically 20 to 30% too narrow, by our tests.", "With spin–orbit coupling a gap in r²SCAN+rVV10 is usually too narrow, so it needn't be nearer the real one than the gap without."], "values": {"mean_charges_e": {"Rb": 0.82, "Be": 1.53, "Sn": 0.76, "Te": -0.99}, "mean_basin_volumes_Å3": {"Rb": 32.1, "Be": 3.5, "Sn": 24.7, "Te": 52.2}}, "structure": {"origin_choice": 2, "cell": {"a": 6.578, "b": 14.525, "c": 25.321}, "sites": [["Rb", "16g", 0.125, 0.125, 0.4409], ["Be", "8a", 0.125, 0.125, 0.125], ["Sn", "8b", 0.125, 0.125, 0.625], ["Te", "32h", 0.1036, 0.2783, 0.3156]], "relaxed_in": "r²SCAN+rVV10", "starting_structure": "a calculated one from the Alexandria database"}, "ground_state": {"method": "r²SCAN+rVV10", "program": "our DFT code", "energy_above_hull_meV_per_atom": 69, "magnetic_order": "none"}, "run_times": {"this_property": ["Our DFT code, r²SCAN+rVV10 single point with Bader charges (16 atoms, 81 k-points): 25 s on 16 vCPUs (Intel Xeon)."]}}